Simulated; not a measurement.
{"formula": "Tl2NiPtO6", "space_group": "C2/m", "property": "electric field gradients and quadrupole couplings", "method": {"name": "r²SCAN+U (U = 2.4 eV on Ni)", "program": "our DFT code", "known_error": "In our tests on 74 crystals, none a known magnet or with a U, 83 quadrupole couplings lay typically 10% from the measured ones, but small ones can be far off, and in four salts with nearly degenerate d orbitals Fe's Mössbauer splittings were mostly 1.6 to 3 times too large."}, "notes": ["The gradients are for atoms at rest. Vzz is the tensor's principal value of largest size. A coupling is the size of eQVzz/h, for the isotope's tabulated quadrupole moment Q (Stone, IAEA, INDC(NDS)-0833, 2021). A site's number counts its element's sites in the structure's order.", "Spin–orbit coupling is left out, which can move the gradients at and beside Tl and Pt. In our tests it moved some heavy elements' by next to nothing, and Bi's in Bi₂Se₃ by over half.", "The gradient at Ni is less sure than the known error says. In our repeats of gradients over 0.3 × 10²¹ V/m² that passed our other checks, our DFT code's and VASP's sizes differed by over a quarter at 17 of 48 sites of Ni and 12 of 44 of Ir, against 4% of all others.", "We haven't compared a gradient at Tl with measurement, so the known error doesn't cover it.", "The gradients are those of the magnetic state, whose order, uneven filling of the orbitals or slight distortion can give a site a gradient or an asymmetry that the structure's symmetry forbids. Where it makes a site's atoms differ, the largest is given. An NQR line leaves out the hyperfine field of that order, which would split it.", "The remaining notes are on the crystal's structure and ground state.", "r²SCAN+U can choose the wrong magnetic order, or give one to a crystal that really has none."], "caution": "Some of these results are doubtful; see the notes after them.", "structure": {"cell": {"a": 9.549, "b": 5.468, "c": 5.386, "beta": 122.9}, "sites": [["Tl", "4i", 0.2537, 0, 0.7771], ["Ni", "2a", 0, 0, 0], ["Pt", "2d", 0, 0.5, 0.5], ["O", "4i", 0.2592, 0, 0.3858], ["O", "8j", 0.0733, 0.2527, 0.8197]], "relaxed_in": "r²SCAN+U (U = 2.4 eV on Ni)", "starting_structure": "a calculated one from the Alexandria database"}, "values": {"sites": {"Tl": {"Vzz_1e21_V_per_m2": -23.0, "asymmetry": 0.24}, "Ni": {"Vzz_1e21_V_per_m2": 7.24, "asymmetry": 0.11, "isotope": "61Ni", "quadrupole_coupling_size_MHz": 28.3, "highest_NQR_line_MHz": 14.2}, "Pt": {"Vzz_1e21_V_per_m2": null}, "O1": {"Vzz_1e21_V_per_m2": -13.2, "asymmetry": 0.47, "Vzz_axis": "along b", "isotope": "17O", "quadrupole_coupling_size_MHz": 8.15, "highest_NQR_line_MHz": 2.35}, "O2": {"Vzz_1e21_V_per_m2": 7.91, "asymmetry": 0.56, "Vzz_axis": "towards a neighbouring Pt", "isotope": "17O", "quadrupole_coupling_size_MHz": 4.9, "highest_NQR_line_MHz": 1.39}}}, "ground_state": {"method": "r²SCAN+U", "program": "our DFT code", "energy_above_hull_meV_per_atom": 88, "magnetic_order": "antiferromagnetic"}, "notes_on_the_results": {"notes": ["In 10²¹ V/m², Vzz comes out as −6.15 (asymmetry 0.94) at Pt. That isn't given as a value, since it's what is left of large parts that cancel, on which our codes have disagreed.", "By Löwdin's projections, O1's p orbital along the axis of Vzz holds 1.83 electrons, and the two across it 1.55 each on average; O2's p orbital along the axis of Vzz holds 1.54 electrons, and the two across it 1.71 each on average. These counts move charge from anions to cations, so they compare only between sites with like neighbours, and to about 0.03 electron. In our tests such counts followed large changes of a gradient, but not always those of about 10%.", "At Tl and Ni, a coarser mesh of k-points may change the gradient by up to a quarter, or by 0.04 × 10²¹ V/m² where it is small.", "Where the asymmetry is near 1, Vzz's sign and axis say little.", "The remaining notes are on the crystal's structure and ground state.", "The electrons with a U may settle in several states, and this is the lowest that a search found in this cell.", "The crystal comes out as a metal with its U, which suits insulators: a U favours moments, and an order of charges or orbitals that would open a gap can be missed."]}, "run_times": {"this_property": ["Our DFT code, r²SCAN+U single point with electric field gradients, 2 runs (20 atoms, spin-polarised): 27 s (405 k-points) and 72 s (800 k-points) on 16 vCPUs (AMD EPYC).", "Our DFT code, r²SCAN+U single point (20 atoms, 405 k-points, spin-polarised): 76 s on 16 vCPUs (AMD EPYC).", "Together these used 47 vCPU-minutes."]}}